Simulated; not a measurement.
{"material": "amorphous SiO₂/largely crystalline HfO₂ with an oxide layer of 75% Y and 25% Sc", "family": "dipole layers between amorphous silica and largely crystalline hafnia", "design": {"dopant": "Y", "codopant": "Sc", "share": 25}, "added_cations_1e14_per_cm2": {"Sc": 1.81, "Y": 5.44}, "method": "Learned potentials made this structure. NEP89 quenched the two films, and PET-MAD relaxed them, and then, with every mass set to 25 u, melted the middle of the stack at 5000 K, held it at 3200 K for 4.5 ps, cooled it to 1400 K in 9 ps and then to 100 K, and relaxed it. r²SCAN at 500 eV (PAW, Γ point, dipole correction) then relaxed it for up to 12 steps, towards 0.12 eV/Å. Atoms tagged 0 stayed where the potentials put them, and those tagged 2 moved as one body. The undoped stacks' and crystalline oxides' values were calculated beforehand in the DFT code, with the same PAW files. A threshold shift is the vacuum step of a blank, which is the same stack with a layer of HfO₂, less this stack's.", "check_against_measurements": "This method missed its check: for six elements, differences between mean shifts were 0.32 V off, where 0.25 was allowed and predicting no change gives 0.44. That supports a large change's direction, and not its size. The other quantities are unchecked. Measured with Sc alone, in other stacks: −0.05 V for a whole film of its oxide, with fixed charge taken out (Adachi et al., ECS Transactions 11(4), 157, 2007). Measured with Y alone, in other stacks: −0.14 V for 0.1 nm of its oxide, and −0.22 V for 0.7 nm (Zheng et al., IEEE Transactions on Electron Devices, 2022).", "limits": "There is no silicon channel, gate metal or fixed charge, and the layer was put at the interface by hand. The potentials have no explicit long-range electrostatics. PET-MAD's energies favour large dipoles more than r²SCAN's do, so it probably exaggerates differences between layers. The slab's free faces can set its gap. The melt's height is fixed by an assumed volume for each oxide, which the added thickness mostly repeats.", "note": "This is one small glass. Its step scatters from glass to glass by 0.6 to 1.2 V, depending on the layer, so only the mean of many is a prediction. A state's shares are as the DFT code divides it among the atoms, and another division would give other shares.", "zero_of_the_shifts": "The blank only adds HfO₂ to HfO₂, which should shift nothing, yet its vacuum step lies 0.26 ± 0.05 V from that of the stack with no layer, for an unknown cause. So the zero of these shifts is unsure by about that much, and those from the blank were mostly more negative than the measured ones.", "threshold_shift_of_all_cells_V": {"mean": -0.371, "standard_error": 0.071, "cells": 128, "mean_from_the_stack_with_no_layer": -0.106}, "r2SCAN": {"vacuum_step_hafnia_less_silica_eV": -1.726, "slab_gap_eV": 4.094, "highest_filled_state_shares": {"O": 0.94, "Si": 0.01, "Hf": 0.01, "Sc": 0.0, "Y": 0.04}, "lowest_empty_state_shares": {"O": 0.39, "Si": 0.0, "Hf": 0.61, "Sc": 0.0, "Y": 0.0}, "threshold_shift_V": -0.115, "largest_force_left_eV_per_angstrom": 0.116, "dopants": {"Sc": {"effective_coordination_number": 5.52, "oxygen_bond_angstrom": 2.128, "share_of_its_oxygens_on_Si": 0.08, "share_of_its_oxygens_on_Hf": 0.83}, "Y": {"effective_coordination_number": 4.99, "oxygen_bond_angstrom": 2.239, "share_of_its_oxygens_on_Si": 0.33, "share_of_its_oxygens_on_Hf": 0.52}}, "Si_O_Si_bridges": 46, "oxygens_on_one_Si": 5, "O_O_bonds": 0}, "structure_from_the_learned_potentials": {"cell_angstrom": [10.5, 10.5, 29.0], "elements": "O Si O Si O O Si Si O Si O Si O O O O Si O O O O Si Si O O O Si O O O O O Si O O O O Si O O O O Si O O Si Si Si O O O Si O O Si O O O O O O Si Si O O O O O Si Si Si Si O Hf O O Hf O O O Hf Hf O O O Hf O Hf O Hf O O Hf O O O O Hf O O O O O Hf Hf O O Hf Hf O O Hf Hf O Hf O O Hf O O O O O O O O Hf O Hf O Hf O O O O O O Hf O O O Hf Hf Hf O O Sc O O O O Y O O O O Sc O O Y Y Y Y Y", "tags": "00111000011111000101011110011001010101110110101111110011011000000000001111222222211212111121222212111111212122222222212111122221112212121111211111111111111111111111", "positions_angstrom": [[10.264, 2.8, 5.394], [2.263, 7.018, 6.938], [4.532, 5.423, 12.327], [7.905, 0.015, 12.02], [4.271, 7.179, 10.596], [3.798, 2.827, 8.183], [10.419, 5.594, 7.434], [8.931, 3.667, 5.903], [3.517, 6.931, 5.935], [5.58, 6.338, 11.364], [5.315, 1.69, 9.941], [3.868, 2.417, 9.758], [9.878, 9.134, 16.332], [4.923, 9.749, 10.708], [2.628, 7.058, 8.519], [5.298, 7.05, 7.759], [6.586, 6.3, 8.351], [8.88, 9.431, 12.665], [7.691, 7.498, 8.416], [8.949, 6.476, 10.559], [1.378, 5.684, 6.755], [3.123, 10.328, 14.053], [5.34, 9.267, 12.189], [9.21, 2.394, 9.863], [0.631, 0.048, 11.014], [4.754, 1.205, 6.242], [3.985, 2.627, 6.579], [7.396, 10.491, 10.419], [2.461, 0.773, 12.875], [5.816, 10.239, 8.212], [1.142, 0.468, 6.024], [5.968, 7.743, 12.292], [9.658, 3.0, 8.464], [4.149, 9.209, 13.301], [2.437, 2.69, 6.03], [2.416, 4.246, 13.143], [10.167, 6.987, 8.21], [8.56, 5.633, 11.864], [3.698, 3.71, 10.689], [6.444, 10.311, 12.78], [7.506, 3.908, 5.116], [1.747, 8.328, 10.501], [5.906, 0.178, 9.781], [3.308, 9.922, 7.334], [0.584, 2.406, 11.833], [5.055, 7.336, 6.172], [0.676, 9.391, 9.904], [9.068, 7.471, 9.286], [6.245, 5.872, 9.881], [8.505, 1.537, 12.213], [9.643, 8.86, 9.823], [3.124, 4.767, 11.779], [1.452, 8.335, 6.43], [1.031, 9.946, 8.431], [2.744, 7.099, 10.128], [2.664, 1.459, 10.296], [5.306, 8.948, 5.948], [2.159, 5.794, 10.952], [6.97, 5.48, 12.144], [5.923, 6.235, 5.306], [10.247, 4.506, 8.616], [1.723, 9.815, 7.009], [6.281, 4.722, 5.878], [6.855, 5.044, 7.367], [4.933, 3.802, 5.95], [8.547, 2.899, 7.286], [9.44, 5.187, 6.213], [0.447, 2.175, 7.879], [0.943, 2.064, 6.309], [4.836, 10.209, 6.907], [1.647, 1.18, 11.537], [9.496, 2.561, 11.453], [4.027, 0.656, 15.076], [2.136, 7.706, 15.819], [0.612, 6.537, 23.82], [0.607, 8.978, 23.882], [9.362, 2.591, 23.459], [2.358, 6.586, 21.861], [4.108, 6.536, 23.818], [2.359, 1.338, 21.877], [2.358, 7.832, 23.45], [3.942, 4.051, 18.486], [9.393, 5.54, 18.142], [9.358, 9.311, 22.068], [8.982, 8.372, 18.714], [5.861, 2.59, 23.459], [4.196, 0.049, 20.251], [5.876, 1.27, 19.764], [2.427, 10.342, 18.306], [2.249, 6.806, 19.637], [5.856, 6.59, 21.861], [5.738, 2.837, 14.366], [0.611, 5.173, 22.343], [2.359, 4.056, 22.062], [7.61, 8.979, 23.884], [0.61, 3.735, 23.878], [7.338, 2.696, 19.547], [9.359, 7.834, 23.452], [9.382, 0.402, 18.054], [3.957, 7.883, 19.608], [7.599, 0.19, 20.243], [7.588, 3.511, 16.597], [0.683, 3.815, 16.232], [9.504, 6.809, 19.762], [4.109, 10.425, 22.36], [0.557, 0.48, 20.155], [9.362, 6.586, 21.865], [0.656, 4.317, 18.096], [7.61, 10.426, 22.362], [5.861, 4.061, 22.064], [7.61, 1.293, 23.836], [2.36, 2.588, 23.46], [0.609, 10.425, 22.36], [9.363, 4.056, 22.06], [7.613, 5.173, 22.341], [0.613, 1.291, 23.836], [4.107, 8.977, 23.88], [9.18, 1.395, 19.734], [4.11, 1.291, 23.835], [4.297, 2.549, 19.748], [4.042, 5.425, 20.206], [0.665, 8.026, 20.05], [1.981, 2.917, 18.792], [5.86, 9.315, 22.072], [7.613, 3.736, 23.874], [5.86, 1.342, 21.877], [5.858, 7.833, 23.45], [5.808, 5.134, 18.352], [8.024, 9.362, 17.105], [9.318, 3.205, 14.455], [4.109, 5.172, 22.343], [2.358, 9.311, 22.069], [7.627, 5.783, 20.127], [9.36, 1.337, 21.879], [4.118, 8.542, 16.439], [7.608, 6.538, 23.814], [4.365, 3.234, 16.74], [2.492, 1.228, 19.727], [0.634, 5.402, 20.123], [6.199, 8.253, 18.441], [4.109, 3.734, 23.876], [7.738, 4.304, 18.375], [4.31, 9.34, 18.202], [5.715, 6.706, 19.665], [5.478, 0.503, 17.941], [2.45, 5.393, 18.092], [5.568, 1.591, 15.906], [9.191, 6.119, 13.282], [9.15, 4.104, 11.814], [7.471, 8.224, 15.54], [1.983, 9.377, 14.705], [0.401, 4.684, 14.204], [9.61, 2.997, 18.522], [3.414, 6.416, 15.082], [7.489, 0.618, 16.127], [1.695, 7.813, 17.788], [0.411, 9.333, 18.384], [5.977, 5.562, 14.994], [0.571, 6.746, 15.035], [4.169, 4.363, 14.786], [7.364, 4.15, 14.204], [9.196, 2.075, 16.281], [5.413, 7.567, 14.893], [9.398, 8.171, 14.371]]}, "structure_after_r2SCAN": {"cell_angstrom": [10.5, 10.5, 29.0], "elements": "O Si O Si O O Si Si O Si O Si O O O O Si O O O O Si Si O O O Si O O O O O Si O O O O Si O O O O Si O O Si Si Si O O O Si O O Si O O O O O O Si Si O O O O O Si Si Si Si O Hf O O Hf O O O Hf Hf O O O Hf O Hf O Hf O O Hf O O O O Hf O O O O O Hf Hf O O Hf Hf O O Hf Hf O Hf O O Hf O O O O O O O O Hf O Hf O Hf O O O O O O Hf O O O Hf Hf Hf O O Sc O O O O Y O O O O Sc O O Y Y Y Y Y", "tags": "00111000011111000101011110011001010101110110101111110011011000000000001111222222211212111121222212111111212122222222212111122221112212121111211111111111111111111111", "positions_angstrom": [[10.264, 2.8, 5.394], [2.263, 7.018, 6.938], [4.511, 5.486, 12.263], [7.864, 0.085, 11.984], [4.252, 7.258, 10.564], [3.798, 2.827, 8.183], [10.419, 5.594, 7.434], [8.931, 3.667, 5.903], [3.517, 6.931, 5.935], [5.553, 6.43, 11.329], [5.314, 1.74, 9.941], [3.864, 2.45, 9.747], [9.772, 9.491, 16.159], [4.874, 9.821, 10.66], [2.628, 7.058, 8.519], [5.298, 7.05, 7.759], [6.586, 6.3, 8.351], [8.843, 9.497, 12.598], [7.691, 7.498, 8.416], [8.967, 6.556, 10.524], [1.378, 5.684, 6.755], [3.048, 10.467, 13.969], [5.285, 9.378, 12.144], [9.168, 2.383, 9.839], [0.594, 0.124, 10.983], [4.754, 1.205, 6.242], [3.985, 2.627, 6.579], [7.371, 10.526, 10.39], [2.395, 0.932, 12.821], [5.816, 10.239, 8.212], [1.142, 0.468, 6.024], [5.896, 7.851, 12.269], [9.658, 3.0, 8.464], [4.079, 9.362, 13.23], [2.437, 2.69, 6.03], [2.397, 4.306, 13.051], [10.167, 6.987, 8.21], [8.532, 5.732, 11.8], [3.706, 3.77, 10.635], [6.4, 10.402, 12.744], [7.506, 3.908, 5.116], [1.723, 8.382, 10.508], [5.889, 0.229, 9.756], [3.308, 9.922, 7.334], [0.525, 2.516, 11.757], [5.055, 7.336, 6.172], [0.652, 9.442, 9.902], [9.073, 7.526, 9.248], [6.211, 5.895, 9.871], [8.451, 1.605, 12.19], [9.624, 8.921, 9.785], [3.113, 4.822, 11.699], [1.452, 8.335, 6.43], [1.031, 9.946, 8.431], [2.725, 7.166, 10.112], [2.631, 1.526, 10.257], [5.306, 8.948, 5.948], [2.136, 5.853, 10.91], [6.947, 5.645, 12.11], [5.923, 6.235, 5.306], [10.247, 4.506, 8.616], [1.723, 9.815, 7.009], [6.281, 4.722, 5.878], [6.855, 5.044, 7.367], [4.933, 3.802, 5.95], [8.547, 2.899, 7.286], [9.44, 5.187, 6.213], [0.447, 2.175, 7.879], [0.943, 2.064, 6.309], [4.836, 10.209, 6.907], [1.585, 1.287, 11.475], [9.425, 2.636, 11.421], [3.92, 0.814, 15.005], [2.138, 7.848, 15.672], [0.505, 7.038, 23.519], [0.5, 9.48, 23.58], [9.254, 3.092, 23.157], [2.25, 7.087, 21.56], [4.0, 7.037, 23.517], [2.251, 1.84, 21.576], [2.25, 8.333, 23.149], [3.845, 4.495, 18.197], [9.299, 6.002, 17.824], [9.251, 9.812, 21.767], [8.866, 8.84, 18.525], [5.753, 3.092, 23.158], [4.071, 0.512, 19.957], [5.764, 1.707, 19.462], [2.323, 10.854, 17.988], [2.158, 7.261, 19.356], [5.748, 7.091, 21.559], [5.689, 3.021, 14.153], [0.504, 5.675, 22.042], [2.251, 4.558, 21.76], [7.502, 9.48, 23.582], [0.502, 4.237, 23.576], [7.209, 3.126, 19.199], [9.251, 8.336, 23.15], [9.305, 0.835, 17.809], [3.875, 8.34, 19.344], [7.484, 0.652, 19.959], [7.635, 3.872, 16.325], [0.583, 4.004, 16.046], [9.405, 7.247, 19.474], [4.002, 10.926, 22.058], [0.462, 0.947, 19.876], [9.254, 7.088, 21.563], [0.557, 4.767, 17.82], [7.503, 10.928, 22.06], [5.753, 4.562, 21.763], [7.503, 1.795, 23.535], [2.252, 3.09, 23.158], [0.501, 10.927, 22.059], [9.255, 4.558, 21.758], [7.505, 5.674, 22.039], [0.505, 1.793, 23.535], [4.0, 9.478, 23.578], [9.07, 1.852, 19.462], [4.003, 1.792, 23.534], [4.205, 3.007, 19.458], [3.931, 5.886, 19.894], [0.562, 8.47, 19.776], [1.902, 3.432, 18.565], [5.753, 9.816, 21.77], [7.505, 4.237, 23.573], [5.752, 1.844, 21.576], [5.751, 8.334, 23.149], [5.718, 5.584, 18.042], [7.884, 9.727, 16.905], [9.335, 3.363, 14.192], [4.001, 5.674, 22.041], [2.251, 9.813, 21.767], [7.53, 6.22, 19.836], [9.252, 1.839, 21.577], [4.066, 8.737, 16.257], [7.5, 7.04, 23.513], [4.325, 3.527, 16.551], [2.387, 1.709, 19.432], [0.548, 5.859, 19.823], [6.124, 8.705, 18.18], [4.001, 4.235, 23.574], [7.649, 4.74, 18.057], [4.138, 9.758, 17.911], [5.627, 7.154, 19.362], [5.389, 0.863, 17.677], [2.35, 5.867, 17.723], [5.496, 1.814, 15.699], [9.185, 6.205, 13.208], [9.023, 4.183, 11.671], [7.415, 8.468, 15.425], [1.891, 9.506, 14.576], [0.397, 4.85, 14.038], [9.535, 3.475, 18.345], [3.408, 6.6, 14.861], [7.416, 0.963, 15.904], [1.672, 8.304, 17.588], [0.307, 9.778, 18.118], [5.984, 5.744, 14.855], [0.521, 6.883, 15.013], [4.167, 4.566, 14.583], [7.349, 4.307, 14.053], [9.227, 2.372, 16.063], [5.409, 7.731, 14.771], [9.372, 8.31, 14.334]]}, "run_times": ["melt and quench of 2 cells with the learned potential PET-MAD, 64 runs (164 atoms): 2,374 to 6,176 s each on 4 vCPUs (AMD EPYC, Intel Xeon).", "r²SCAN relaxation, 128 runs (164 atoms): 116 to 1,543 s each on 16 vCPUs (AMD EPYC, Intel Xeon).", "HSE06 single point, 4 runs (164 atoms): 417 to 856 s each on 16 vCPUs (AMD EPYC, Intel Xeon)."]}